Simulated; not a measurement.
{"film": "NiAl", "face": "NiAl(110)", "precursor": "Ni(dmap)2", "co_reactants": ["Al(C2H5)3"], "abbreviations": {"Hdmap": "1-dimethylamino-2-propanol, C5H13NO", "dmap": "1-dimethylamino-2-propoxide, C5H12NO"}, "about": "A calculated cycle of thermal atomic layer deposition (ALD), in growth on one face of the film itself, so it says nothing of nucleation on another material. Its values are calculated, and use a measurement only where they say so. The precursor and the process may never have been tried, and volatility wasn't calculated. * marks an adsorbed species, (g) a gas and (s) a solid. Formulas show which atoms are joined, and no multiple bonds.", "caveat": "In rev-vdW-DF2's tests of this slab with Cl, CO and an adatom, a finer k-mesh than the energies' moved an energy of adsorption by up to 0.02 eV (1.2%), a wider cell (where the site was the same) by 0.01 eV (1.1%), and more held layers by 0.04 eV (2.9%), where the percentages are of those energies' mean size.", "series": ["Thermal ALD on NiAl(110) with Al(C2H5)3, in which the metal's precursor changes", "Thermal ALD on NiAl(110) from Ni(dmap)2, in which the co-reactant changes", "Thermal ALD from Ni(dmap)2 and Al(C2H5)3, in which the film or its face changes"], "conditions": "Ni(dmap)2 at 10 Pa for 2 s, then Al(C2H5)3 at 100 Pa for 10 s, each followed by 5 s in vacuum. Single Al(C2H5)3 units are in equilibrium with larger molecules, which are taken to land as such units with no barrier.", "method": {"slab": "The slab was cut from the crystal at rev-vdW-DF2's lattice (a = 2.881 Å), and is 6.2 Å thick, with its lowest 50% of atoms held and Al and Ni outermost. In rev-vdW-DF2 it had the lowest surface energy of 8 endings of 5 low-index faces that aren't polar, each in its smallest cell, at chemical potentials midway between those of the film's equilibria with its two neighbouring solids.", "dft": "Plane-wave PAW DFT in our DFT code. Each adsorbed fragment and each step was calculated alone on a slab about 11 to 14 Å wide. Learned potentials proposed poses and paths, and rev-vdW-DF2 gave the structures and the adsorbates' harmonic vibrations. r²SCAN+rVV10, optB88-vdW and RPBE are single points on those. optB88-vdW is close kin to rev-vdW-DF2, so their agreement shows little. RPBE has no dispersion, and can leave a molecule unbound on those structures, which acts as a false barrier to its landing, so its kinetics means little for bulky precursors.", "network": "The steps were listed by rule: the loss of each ligand, the scissions of small fragments, chosen transfers of H and of ligands, and the ways to volatile products. A step outside that list may be faster. A metal complex or silane that any of our cycles doses is taken only in the pose in which it lands, even where a step makes it on the face. Some have a form that is lower by 0.2 to about 2 eV, so such a step can be far too slow. A larger ligand breaks down only by the one or two routes that a rough search with the learned potential PET-MAD found easiest, and takes H in one order. That choice matters: for one Ru precursor, adding other cycles' carbon fragments cut the growth 7 to 600 times, and the precursor's own deposition thousands of times. The co-reactant by itself runs on all this cycle's steps, which depend on the precursor's ligands, so its own deposit, and whether growth counts as self-limited, can differ greatly between cycles on one face.", "rates": "Harmonic transition-state theory, on the adsorbates' own modes less a saddle's lowest, with those under 50 cm⁻¹ raised to that, and ideal gases with their full entropy. There's no tunnelling, and equivalent paths count once. Diffusion and a molecule's landing in its adsorbed state are assumed to have no barrier. An atom joins or leaves a solid, with no barrier, as a bare adatom. On a flat face a lone one usually lies well above the solid, so the last ligand may leave more easily at a real step or island. A metal atom can also do so with one of the face's O, as at a kink, and in a further run with one halogen. Either can give etching, which may or may not be real. Where DFT's layers of a compound film's own elements, or of Al or Zn, gather into islands, atoms also pass straight between those and the solids, which can speed etching as well as growth, though a step's values are a lone adatom's. Other atoms first have to leave theirs.", "simulation": "Our own mean-field rate equations, with 15 sites a nm² and nothing fitted to measurements, ran from the clean face for up to 100 cycles. Residues can go on building up for thousands, so even a growth that isn't marked as still changing may later fall, or stop. By-products never return, one with a metal, Si or B but no C or H leaves no faster than its vapour pressure in that functional allows (where it isn't also a reactant, and the calculated solids and 100 Pa of O2 can make it up; RPBE's is often many powers of ten above the others', and can give false etching), and the face keeps its structure. In a cycle, residues stay on top and block the face, and a solid that their chemical potentials favour is only noted. The precursor was also run by itself, on the steps that all its cycles on this face share, and once more with its metal's carbides, nitrides, oxides and phosphides free to grow and one atomic layer of the film within reach. Any carbon of its own can also become graphite, with no barrier, in a third such run, and in no other. In those three its own O, and its N except on a nitride, are crowded as its other fragments are. No other solid has a surface of its own, so the model can miss the growth of an oxide that ends a real window. The cycles ended sooner only where they repeated exactly, or were very slow to integrate. Any others are marked as still changing if their deposit varied by over 5% plus 0.005 atoms a nm² in the last 30, unless they swing. A swing's mean can depend on the time steps. The metal and each calculated compound of the film's two elements can grow, with no barrier to nucleation or to mixing, though a bare metal atom reaches a compound only through its pure solid, and one atomic layer of the earlier film can react in each cycle, or in the whole of a reactant's run by itself. Many windows rest on that depth. Bare foreign adatoms that are under 1e-20 a site name no solid, unless the face also holds islands of them, or bare carbon chains.", "crowding": "A fragment's binding weakens as in DFT's layers of it, or of one with the same two or more atoms other than H, and steeply beyond the densest, which a small cell can make too sharp for a large ligand. Any other, and NH3, is raised by the layer's spreading pressure times its van der Waals footprint, and if it's volatile by at most its binding. Any attraction in DFT's layers is left out, unless single atoms gather into islands. A gas with a calculated vapour pressure counts as volatile above 1e-4 Pa, a sharp switch that can itself start or stop the growth. Only this cycle's own layers lend their curves, so another cycle on this face may crowd the same fragment differently. A molecule that may lie on top of the layer takes almost no room, so one that evaporates slowly can pile up past a layer. A metal complex's saddle is raised as its reactants are, and any other by the mean of its two sides. There are no hydrogen bonds between unlike species, so NH3 and H2O are hindered too much. In 5678 of our rev-vdW-DF2 calculations of a fragment or a saddle in a layer of another, made after this rule was chosen, the mean rise was 0.52 eV, and 0.80 eV by this rule, whose mean error was 0.50 eV (77% of the rises' mean size). 40% of those layers were of O, CO, Cl or F, and 75% on pure metals. A full layer can jam, since a step's products need their whole size in it, which can give a false lack of growth. Growth can be very sensitive to those sizes: making one residue 7% smaller cut one cycle's a hundredfold, and giving fragments that differ only in H their own sizes, in place of one, moved some onsets by over 200 K, in several functionals alike. The model also assumes that H crowds only H, that bare metal atoms crowd only each other, that a co-reactant's own O, N, halogen, Si, B, Al or Zn species crowd only each other (but for O beside a halide or oxide precursor), and that all the rest crowd each other. In DFT's layers those groups do crowd each other. The assumption stands in for a real layer's defects and for reactions on top of it, so the groups' amounts can add up to more than a real face holds. One further run has a single group. Where a layer was calculated in two cells, and its lone fragment binds more strongly in the wider one than in the narrower, that gain is left out, as is any smaller repulsion."}, "checks_against_measurements": ["This model missed our pass mark against published processes (70% of each outcome right, and temperatures within 50 K, better than guessing their median and 75% in order). So did an earlier version, whose cases guided its changes. It ran at its own doses, on flat faces, and is fitted to no case, but wasn't built blind to any. Growth counted, self-limited or not, at any temperature that the paper tried, unless one foreign solid stayed favoured. The figures are rev-vdW-DF2's. Its new cases are too few for a pass. Of 6 processes that grew the metal, it grew it in 3, but all of those are just old cases with one more dose. In 6 that grew an oxide or a nitride, it grew no metal, but nothing else either. For 7 precursors, its temperatures of decomposition were a mean 219 K from the published ones (42% of the absolute temperature; +162 K with its sign), or 120 K (23%; +40 K) if their carbon can become graphite, against 85 K for guessing their median. Many of the published ones are only upper bounds, and one is disputed. On the old cases, which are no test of the changes, it grew the metal in 19 of the 24 that did (RPBE in 4, and rev-vdW-DF2 in 2 if every adsorbate crowds every other), and wrongly in 3 of the 11 that didn't. It was off by 78 K (16%; +58 K) in 18 lowest reported temperatures of growth, against 47 K for guessing, and by 267 K (50%; +255 K) in 8 of decomposition, or 126 K (24%; +37 K) with graphite, against 86 K. Temperatures outside 50 to 650 °C count as those ends, and without graphite 9 of the 15 precursors didn't decompose below 650 °C. Most of the processes that grew the metal burn the ligands of Ru, Rh or Ir, and none confirms the model's growth from a chloride, or of a silicide or an aluminide.", "Against the tabulated enthalpies of 26 whole reactions of 12 precursors (halides, carbonyls and RuO₄), for each molecule of precursor, the mean absolute error was 1.57 eV (47% of the mean size) in rev-vdW-DF2, 1.59 (47%) in r²SCAN+rVV10, 1.94 (57%) in optB88-vdW and 1.76 (52%) in RPBE. Every one was too far uphill in every method, so the methods' spread doesn't show this error. VASP repeated three of them in all but RPBE, and was a further 0.05 to 0.36 eV uphill (2% to 13% of the error). In rev-vdW-DF2, 93 differences between them of over 0.3 eV (5.1 on average) were 15% off, and 95% had the right sign. So rev-vdW-DF2 missed our pass mark (0.5 eV and 15%). For 3 that burn two precursors' ligands, the mean absolute error was 5.53 eV (8.9% of the mean size) in rev-vdW-DF2, 4.46 (7.1%) in r²SCAN+rVV10, 5.67 (9.1%) in optB88-vdW and 4.88 (7.8%) in RPBE. So rev-vdW-DF2 missed our pass mark (the same).", "Against 15 barriers of small molecules on Ru, Rh, Ir and NiAl, derived from measurements (three are those of functionals that match molecular beams, one of them RPBE), the mean absolute error was 0.41 eV (46% of the mean size) in rev-vdW-DF2, 0.50 (55%) in r²SCAN+rVV10, 0.35 (39%) in optB88-vdW and 0.16 (18%) in RPBE. On average rev-vdW-DF2 put the 7 from the gas 0.56 eV (77%) too low, the 5 splittings on the surface 0.29 eV (31%) too low and the 3 recombinations 0.28 eV (22%) too high. In rev-vdW-DF2, 29 differences between them of over 0.2 eV (0.87 on average) were 58% off, and 86% had the right sign. So rev-vdW-DF2 missed our pass mark (0.2 eV and 25%, with differences under 50% off and 85% right in sign). RPBE met it. Trends between faces are barely tested. No measured case had a halogen, a precursor or a large ligand, or was on Mo or a silicide.", "Against 9 binding energies of H, O and small molecules on Ru, Rh and Ir, derived from measurements, the mean absolute error was 0.33 eV (29% of the mean size) in rev-vdW-DF2, 0.49 (43%) in r²SCAN+rVV10, 0.33 (29%) in optB88-vdW and 0.29 (25%) in RPBE. In rev-vdW-DF2, all of them were too strong. RPBE's error is mostly that of NH₃ and two alkanes, which it binds too weakly or not at all. In rev-vdW-DF2, 7 differences between them of over 0.2 eV (0.61 on average) were 25% off, and 100% had the right sign. So rev-vdW-DF2 missed our pass mark (0.2 eV and 25%, with differences under 50% off and 85% right in sign). Trends between faces are barely tested. No measured case had a halogen, a precursor or a large ligand, or was on Mo or a compound."], "this_network": {"fragments": 79, "steps": {"with a saddle": 121, "with no saddle on their lowest proposed path": 1, "with an estimated top": 1, "dropped, since a fragment of theirs falls apart by itself": 1}, "layers": 20}, "how_steps_are_given": "Each functional's list is the reaction energy and the barrier (electronic, in eV), and log10 of the rate constant per second at 200, 300 and 400 °C. All are for the bare face, and count from reactants that lie apart, so crowding changes them. A rate is the constant times each reactant's coverage, and a landing's is for one site at its dose's pressure. The bonds and the prefactor are rev-vdW-DF2's, and the prefactor goes with the electronic barrier at 300 °C. The lists of fastest steps rank only scissions, chosen transfers and desorption, and not additions or most other reverse steps, which may be faster.", "cycle": {"simulation": "rev-vdW-DF2's at 175 °C", "outcome": "unlimited growth, off the film's composition, with solid C favoured", "its last cycle's balance for each Ni atom, to two figures, without traces but with side reactions, which an endless supply of gas can make huge": "Ni(dmap)2(g) + 1.9 Al(C2H5)3(g) → 0.02 Ni3Al(s) + 0.94 Ni(s) + 1.9 Al(C2H5)2(dmap)(g) + 0.093 Hdmap(g) + 1.4 C2H4(g) + 0.05 C2H6(g) + 0.49 C2H2(g) + 1.4 H2(g)", "route": "One closed route along that cycle's net flows, for one unit of Ni. Others run beside it, so its net reaction needn't be the balance.", "net": {"reaction": "Ni(dmap)2(g) + 2 Al(C2H5)3(g) → Ni(s) + 2 Al(C2H5)2(dmap)(g) + 2 C2H4(g) + H2(g)", "electronic energy, and free energy at 200, 300 and 400 °C with each gas at 1 bar, in eV": {"rev-vdW-DF2": [-2.33, -3.65, -3.88, -4.11], "r²SCAN+rVV10": [-2.2, -3.52, -3.75, -3.98], "optB88-vdW": [-2.4, -3.72, -3.95, -4.18], "RPBE": [-2.09, -3.42, -3.65, -3.88]}, "agreement": "The functionals agree on the sign at 300 °C, where they differ by up to 0.30 eV, or 8% of its mean size.", "by_other_methods": {"about": "Enthalpy at 298 K, partly from measurement. The gases and the solid's free atoms are in each method, in Gaussians, with rev-vdW-DF2's vibrations. The atoms condense by their elements' measured enthalpies of sublimation (CRC Handbook, 2000), and a compound forms from its elements in rev-vdW-DF2. It has no spin–orbit coupling, whose lowering of a heavy atom would put deposition further downhill. No rate or simulation uses it. Against the tabulated enthalpies of 12 reductions of gaseous halides and oxides by H₂, the mean absolute error was 0.46 eV (20% of the mean size) in ωB97M-V, 0.55 (23%) in ωB97M(2) and 0.35 (15%) in CCSD(T). So ωB97M-V missed our pass mark (0.5 eV and 15%). On the 26 reactions by which the slabs' methods were checked, the mean absolute error was 0.72 eV (21% of the mean size) in ωB97M-V, 0.85 (25%) in ωB97M(2) and 0.32 (9.4%) in CCSD(T). On the 3 that burn ligands, the mean absolute error was 1.68 eV (2.7% of the mean size) in ωB97M-V, 1.68 (2.7%) in ωB97M(2) and 0.32 (2.1%) in CCSD(T) (on the 1 that gave a value). No scored case had Rh or Ir. The double hybrid ωB97M(2) can break down on Ni and Co complexes: it gives 4.0 eV for Ni(CO)4 → Ni + 4 CO, over twice CCSD(T)'s 1.9. No scored case had Co.", "enthalpy_at_25_°C_eV": {"CCSD(T)": -2.33, "ωB97M-V": -2.88, "ωB97M(2)": -1.89}}}, "doses": [{"dose": "Ni(dmap)2", "sum": "Ni(dmap)2(g) + 2 Al(C2H5)* → Ni(s) + 2 Al(C2H5)(dmap)*", "steps": [{"step": "Ni(dmap)2(g) → Ni(dmap)2*", "rev-vdW-DF2": [-2.03, 0.0, 3.7, 3.7, 3.6], "r²SCAN+rVV10": [-2.5, 0.0, 3.7, 3.7, 3.6], "optB88-vdW": [-2.34, 0.0, 3.7, 3.7, 3.6], "RPBE": [-0.29, 0.0, 1.4, 1.1, 0.9]}, {"step": "Ni(dmap)2* → Ni(dmap)* + dmap*", "note": "Its top is the highest of several saddles.", "rev-vdW-DF2": [-1.38, 4.5, 5.8, 6.8], "r²SCAN+rVV10": [-0.97, 1.1, 0.6, 2.6, 4.0], "optB88-vdW": [-1.29, 0.79, 3.9, 5.3, 6.3], "RPBE": [-1.08, 0.78, 4.0, 5.4, 6.5], "bonds_at_the_saddle": "Ni–O 1.93 Å", "log10_prefactor": 12.3}, {"step": "Ni(dmap)* → Ni* + dmap*", "rev-vdW-DF2": [0.48, 0.83, 4.9, 6.4, 7.4], "r²SCAN+rVV10": [0.64, 0.94, 3.7, 5.4, 6.6], "optB88-vdW": [0.46, 0.81, 5.1, 6.5, 7.5], "RPBE": [0.75, 0.94, 3.7, 5.4, 6.6], "bonds_at_the_saddle": "Ni–N 2.71 Å", "log10_prefactor": 13.7}, {"step": "Al(C2H5)* + dmap* → Al(C2H5)(dmap)*", "times": "2", "note": "Its top is the highest of several saddles.", "rev-vdW-DF2": [-0.83, 0.28, 9.0, 9.5, 9.9], "r²SCAN+rVV10": [-0.83, 0.38, 7.9, 8.6, 9.2], "optB88-vdW": [-0.86, 0.25, 9.3, 9.8, 10.2], "RPBE": [-0.88, 0.4, 7.7, 8.5, 9.0], "bonds_at_the_saddle": "Al–O 2.82 Å", "log10_prefactor": 12.0}, {"step": "Ni* → Ni(s)", "reaction_energy_eV": {"rev-vdW-DF2": -0.96, "r²SCAN+rVV10": -1.2, "optB88-vdW": -0.92, "RPBE": -0.87}}]}, {"dose": "Al(C2H5)3", "sum": "2 Al(C2H5)(dmap)* + 2 Al(C2H5)3(g) → 2 Al(C2H5)2(dmap)(g) + 2 Al(C2H5)* + 2 C2H4(g) + H2(g)", "steps": [{"step": "Al(C2H5)3(g) → Al(C2H5)3*", "times": "2", "rev-vdW-DF2": [-1.2, 0.0, 4.9, 4.8, 4.8], "r²SCAN+rVV10": [-1.37, 0.0, 4.9, 4.8, 4.8], "optB88-vdW": [-1.25, 0.0, 4.9, 4.8, 4.8], "RPBE": [0.16, 0.16, -3.0, -2.5, -2.1]}, {"step": "Al(C2H5)3* → Al(C2H5)2* + C2H5*", "times": "2", "rev-vdW-DF2": [-0.11, 11.1, 11.5, 11.8], "r²SCAN+rVV10": [-0.06, 0.19, 11.3, 11.7, 11.9], "optB88-vdW": [-0.11, 0.27, 10.5, 11.0, 11.3], "RPBE": [-0.32, 0.26, 10.6, 11.1, 11.4], "bonds_at_the_saddle": "Al–C 3.17 Å", "log10_prefactor": 13.4}, {"step": "Al(C2H5)2* → Al(C2H5)* + C2H5*", "times": "2", "rev-vdW-DF2": [0.32, 0.43, 7.0, 7.8, 8.3], "r²SCAN+rVV10": [0.33, 0.35, 7.9, 8.5, 8.9], "optB88-vdW": [0.32, 0.47, 6.6, 7.4, 8.0], "RPBE": [0.27, 0.61, 5.0, 6.1, 6.9], "bonds_at_the_saddle": "Al–C 3.11 Å", "log10_prefactor": 11.5}, {"step": "Al(C2H5)(dmap)* + C2H5* → Al(C2H5)2(dmap)*", "times": "2", "rev-vdW-DF2": [0.03, 0.34, 8.5, 9.1, 9.5], "r²SCAN+rVV10": [0.05, 0.34, 8.5, 9.1, 9.5], "optB88-vdW": [-0.01, 0.33, 8.6, 9.2, 9.6], "RPBE": [0.38, 4.4, 5.7, 6.6], "bonds_at_the_saddle": "Al–C 2.76 Å", "log10_prefactor": 12.1}, {"step": "Al(C2H5)2(dmap)* → Al(C2H5)2(dmap)(g)", "times": "2", "rev-vdW-DF2": [1.71, 1.71, 1.5, 4.6, 6.7], "r²SCAN+rVV10": [1.85, 1.85, 0.0, 3.3, 5.6], "optB88-vdW": [1.85, 1.85, 0.0, 3.3, 5.6], "RPBE": [-0.26, 0.0, 13.0, 13.1, 13.1], "log10_prefactor": 19.6}, {"step": "C2H5* → C2H4* + H*", "times": "2", "rev-vdW-DF2": [0.06, 0.78, 5.2, 6.5, 7.3], "r²SCAN+rVV10": [-0.15, 0.64, 6.7, 7.7, 8.4], "optB88-vdW": [0.21, 0.94, 3.5, 5.0, 6.1], "RPBE": [0.27, 0.94, 3.5, 5.0, 6.1], "bonds_at_the_saddle": "C–H 1.50 Å", "log10_prefactor": 13.3}, {"step": "C2H4* → C2H4(g)", "times": "2", "rev-vdW-DF2": [0.49, 0.49, 11.4, 12.1, 12.6], "r²SCAN+rVV10": [0.65, 0.65, 9.7, 10.7, 11.4], "optB88-vdW": [0.44, 0.44, 12.0, 12.6, 13.0], "RPBE": [-0.11, 0.0, 13.0, 13.1, 13.1], "log10_prefactor": 16.5}, {"step": "2 H* → H2*", "note": "Its top is the highest of several saddles.", "rev-vdW-DF2": [0.57, 0.78, 5.4, 6.9, 7.9], "r²SCAN+rVV10": [0.86, 0.87, 4.4, 6.1, 7.3], "optB88-vdW": [0.44, 0.78, 5.5, 7.0, 8.0], "RPBE": [0.36, 0.74, 5.8, 7.3, 8.3], "bonds_at_the_saddle": "H–H 1.26 Å", "log10_prefactor": 13.8}, {"step": "H2* → H2(g)", "rev-vdW-DF2": [0.04, 0.04, 11.8, 11.7, 11.6], "r²SCAN+rVV10": [0.04, 0.04, 11.8, 11.7, 11.6], "optB88-vdW": [0.05, 0.05, 11.6, 11.6, 11.5], "RPBE": [-0.01, 0.0, 12.3, 12.1, 11.9], "log10_prefactor": 12.0}]}]}, "competing_reactions": {"fastest_steps_of_each_reactant_and_ligand": {"Ni(dmap)2*": [{"step": "Ni(dmap)2* + H* → Ni(dmap)* + Hdmap*", "note": "Its top isn't a converged saddle, but is held where a learned potential's was.", "rev-vdW-DF2": [-0.63, 0.47, 9.6, 10.4, 10.9], "r²SCAN+rVV10": [-0.05, 1.07, 3.1, 5.0, 6.4], "optB88-vdW": [-0.51, 0.57, 8.5, 9.4, 10.1], "RPBE": [-0.94, 0.54, 8.9, 9.8, 10.4], "log10_prefactor": 14.5}, {"step": "Ni(dmap)2* → Ni(dmap)* + dmap*", "values": "as above"}, {"step": "Ni(dmap)2* → Ni(CH3N(CH3)CH2C(CH3)O)(dmap)* + H*", "rev-vdW-DF2": [-0.59, 1.31, 0.3, 2.4, 4.0], "r²SCAN+rVV10": [-0.41, 1.27, 0.7, 2.8, 4.3], "optB88-vdW": [-0.4, 1.44, -1.0, 1.4, 3.1], "RPBE": [0.15, 1.71, -3.9, -1.0, 1.0], "bonds_at_the_saddle": "C–H 1.67 Å", "log10_prefactor": 14.0}, {"step": "Ni(dmap)2* → Ni(dmap)2(g)", "rev-vdW-DF2": [2.03, 2.03, -3.2, 0.3, 2.8], "r²SCAN+rVV10": [2.5, 2.5, -8.2, -3.8, -0.7], "optB88-vdW": [2.34, 2.34, -6.5, -2.4, 0.5], "RPBE": [0.29, 0.29, 13.0, 13.1, 13.1], "log10_prefactor": 18.2}], "Al(C2H5)3*": [{"step": "Al(C2H5)3* → Al(C2H5)2* + C2H5*", "values": "as above"}, {"step": "Al(C2H5)3* → Al(C2H5)3(g)", "rev-vdW-DF2": [1.2, 1.2, 6.4, 8.5, 9.9], "r²SCAN+rVV10": [1.37, 1.37, 4.5, 6.9, 8.6], "optB88-vdW": [1.25, 1.25, 5.8, 8.0, 9.5], "RPBE": [-0.16, 0.0, 13.0, 13.1, 13.1], "log10_prefactor": 19.0}], "dmap*": [{"step": "dmap* → CH3N(CH3)CH2C(CH3)O* + H*", "rev-vdW-DF2": [0.56, 1.2, 1.7, 3.6, 5.0], "r²SCAN+rVV10": [0.49, 1.2, 1.7, 3.7, 5.1], "optB88-vdW": [0.65, 1.3, 0.6, 2.8, 4.3], "RPBE": [0.83, 1.3, 0.6, 2.8, 4.3], "bonds_at_the_saddle": "C–H 1.73 Å", "log10_prefactor": 14.2}], "C2H5*": [{"step": "C2H5* → CH3CH* + H*", "rev-vdW-DF2": [0.35, 0.78, 5.6, 6.9, 7.7], "r²SCAN+rVV10": [0.12, 0.67, 6.9, 7.9, 8.6], "optB88-vdW": [0.5, 0.88, 4.5, 5.9, 6.9], "RPBE": [0.62, 1.0, 3.3, 5.0, 6.1], "bonds_at_the_saddle": "C–H 1.88 Å", "log10_prefactor": 13.7}, {"step": "C2H5* → C2H4* + H*", "values": "as above"}, {"step": "C2H5* → CH2* + CH3*", "rev-vdW-DF2": [0.75, 1.4, -1.8, 0.6, 2.4], "r²SCAN+rVV10": [0.45, 1.27, -0.5, 1.7, 3.3], "optB88-vdW": [0.91, 1.53, -3.2, -0.5, 1.4], "RPBE": [1.13, 1.62, -4.2, -1.3, 0.7], "bonds_at_the_saddle": "C–C 2.12 Å", "log10_prefactor": 12.9}]}, "the_precursor_alone": {"about": "One dose and purge of the precursor on the clean face at 400 °C, in rev-vdW-DF2's simulation.", "gases_given_off_less_taken_up_per_nm2": {"CH3N(CH3)CH2C(CH3)O(g)": 17000, "Ni(dmap)2(g)": -16000, "Hdmap(g)": 15000, "H2(g)": 1200, "CH3NCH2(g)": 7.0, "CH3CCH(g)": 6.4, "C2H2(g)": 1.8}, "left_on_each_nm2": {"O*": 7.7, "C2*": 0.39}, "one_of_its_routes": "Ni(dmap)2(g) → Ni(s) + Hdmap(g) + CH3N(CH3)CH2C(CH3)O(g)", "steps": [{"step": "Ni(dmap)2(g) → Ni(dmap)2*", "values": "as above"}, {"step": "Ni(dmap)2* + H* → Ni(dmap)* + Hdmap*", "values": "as above"}, {"step": "Ni(dmap)* → Ni* + dmap*", "values": "as above"}, {"step": "Hdmap* → Hdmap(g)", "rev-vdW-DF2": [8.4, 9.7], "r²SCAN+rVV10": [1.21, 1.21, 5.3, 7.4, 8.8], "optB88-vdW": [1.22, 1.22, 5.2, 7.3, 8.8], "RPBE": [13.1, 13.1], "log10_prefactor": 18.0}, {"step": "dmap* → CH3N(CH3)CH2C(CH3)O* + H*", "values": "as above"}, {"step": "CH3N(CH3)CH2C(CH3)O* → CH3N(CH3)CH2C(CH3)O(g)", "rev-vdW-DF2": [1.59, 1.59, 7.0, 8.9], "r²SCAN+rVV10": [1.77, 1.77, 5.4, 7.6], "optB88-vdW": [6.0, 8.1], "RPBE": [-0.18, 0.0, 13.1, 13.1]}, {"step": "Ni* → Ni(s)", "values": "as above"}]}, "by_thermodynamics": {"about": "Each reactant's most favourable overall reaction by itself or with the film, whatever its rate, among the calculated solids and this network's gases, by rev-vdW-DF2's free energy at 300 °C.", "Ni(dmap)2": {"reaction": "59/6 NiAl(s) + Ni(dmap)2(g) → 13/6 Ni5Al3(s) + 2/3 Al2O3(s) + 2 AlN(s) + 4 C(s) + 6 CH4(g)", "electronic energy, and free energy at 200, 300 and 400 °C with each gas at 1 bar, in eV": {"rev-vdW-DF2": [-13.18, -16.65, -17.25, -17.84], "r²SCAN+rVV10": [-13.57, -17.03, -17.64, -18.23], "optB88-vdW": [-14.14, -17.61, -18.21, -18.8], "RPBE": [-12.12, -15.58, -16.19, -16.78]}, "agreement": "The functionals agree on the sign at 300 °C, where they differ by up to 2.02 eV, or 12% of its mean size."}, "Al(C2H5)3": {"reaction": "2 NiAl(s) + Al(C2H5)3(g) → Ni2Al3(s) + 9/4 C(s) + 15/4 CH4(g)", "electronic energy, and free energy at 200, 300 and 400 °C with each gas at 1 bar, in eV": {"rev-vdW-DF2": [-2.68, -4.12, -4.39, -4.65], "r²SCAN+rVV10": [-2.75, -4.18, -4.45, -4.71], "optB88-vdW": [-2.64, -4.08, -4.34, -4.6], "RPBE": [-2.52, -3.95, -4.22, -4.48]}, "agreement": "The functionals agree on the sign at 300 °C, where they differ by up to 0.23 eV, or 5% of its mean size."}}, "decomposition_in_the_gas": {"method": "Single points in Gaussian bases in our DFT code, on PBE0-D3(BJ) structures, for the single steps that a search with the learned potential OrbMol-v2 found likeliest. Saddles have transition-state theory's rates, and bonds that break without one a ceiling, from rejoining at every collision. The rates are for 10 Pa of the vapour in 100 Pa of N2, and are forward ones alone, so less is lost where the products rejoin. Surfaces, chains and routes of several steps aren't counted, and can be far faster. Against 5 measured rates of silanes' and aluminium alkyls' eliminations at high pressure, the rates were off by a mean factor of 18.1 in ωB97M-V, 19.8 in PBE0-D3(BJ) and 86.0 in r²SCAN-D4. As free-energy barriers, in ωB97M-V, 8 differences between them of over 0.2 eV (0.68 on average) were 29% off, and 100% had the right sign. So ωB97M-V missed our pass mark (tenfold, with differences under 50% off and 85% right in sign). No transition metal's rate was checked, nor the slowing at low pressure. These rates aren't in the simulation.", "Ni(dmap)2": {"fastest_at_400_°C": "Ni(dmap)2 → NiH(dmap) + CH3N(CH3)CH2C(CH3)O", "doubts": ["Some of these results are doubtful; see the notes after them."], "log10 of the calculated channels' forward rate per second at 200, 300 and 400 °C": {"ωB97M-V": [-4.7, -1.4, 0.9], "PBE0-D3(BJ)": [-3.3, -0.3, 1.9], "r²SCAN-D4": [-3.3, 0.2, 2.5], "ωB97M(2)": [-8.7, -3.2, 0.1], "CCSD(T)": [-6.8, -1.6, 0.8]}, "notes_on_the_results": {"doubts": ["The total lacks Ni(dmap)2 → Ni(dmap)(CH3) + CH3N(CH3)CH2CHO, which has no rate but may be faster.", "The fastest channel, Ni(dmap)2 → NiH(dmap) + CH3N(CH3)CH2C(CH3)O, needs a change of spin, so its real rate may be lower by many powers of ten.", "ωB97M-V's energy of Ni(dmap)2 → NiH(dmap) + CH3N(CH3)CH2C(CH3)O is 44 kJ/mol below CCSD(T)'s 293 (both electronic), so the main value is unsure.", "The energy of Ni(dmap)2 → NiH(dmap) + CH3N(CH3)CH2C(CH3)O by ωB97M(2) lies 49 kJ/mol outside the other functionals' 243 to 262 (all electronic). Either side may be wrong."]}}, "Al(C2H5)3": {"fastest_at_400_°C": "Al(C2H5)3 → AlH(C2H5)2 + C2H4", "log10 of the calculated channels' forward rate per second at 200, 300 and 400 °C": {"ωB97M-V": [-1.5, 1.0, 2.8], "PBE0-D3(BJ)": [-0.8, 1.6, 3.3], "r²SCAN-D4": [0.5, 2.6, 4.2], "ωB97M(2)": [-2.0, 0.6, 2.4], "CCSD(T)": [-1.8, 0.8, 2.6]}}}}, "simulated_growth": {"about": "Simulated every 25 °C. Growth is the metal's atoms a nm² in the last cycle, and counts from 0.15. It's unlimited, as in chemical vapour deposition, if it's over 30 or if a dose of the precursor by itself still deposits over a quarter as much after 200 to 1,900 s of it, on the shared steps, which lack any traps or routes that this cycle's add. That deposit may then still be changing, by tenfold or more. What one reactant deposits otherwise is named at about that share, and etching is a net loss of the metal. Such rates assume an endless supply of gas. Self-limited growth needn't be saturated, since the cycle may clear the residues that stop a reactant by itself. A window is where growth is self-limited, the metal's share of the deposit is within 9 at.% of the film's, the precursor doesn't go on depositing with its residues, and no foreign solid is named. One is named only if it's favoured at the end of every dose (in unlimited growth, of the precursor's), among the elements and the incomplete set of compounds, nearly all binary, that were calculated. The face also has to hold over one atom a nm² of each of its foreign elements, even if only in whole ligands, so a solid may be favoured within a window too. Of several, the one that gains most for each of its atoms is named, though another may be more stable. All four functionals put every checked deposition from a halide, a carbonyl or RuO4 too far uphill, by about half of its enthalpy's mean size, so a lack of growth, or etching, may be false even where they agree.", "doubt": "Any metal from the precursor by itself grows at this compound face's rates, though it would soon cover the face, so such growth may be false. The precursor's carbon has no sink in the model's main runs, so any that stays shuts the face, and limits the growth by assumption. A lack of deposition by the precursor alone, or a window's upper end, is therefore no sign that it's stable. In the other limit, if its carbon can also become graphite with no barrier, which may be too easy, the precursor alone first goes on depositing at 75 °C in rev-vdW-DF2. Only bare C atoms and chains become graphite, so any other fragments can jam the face, and delay that by over 100 K. ", "rev-vdW-DF2": {"°C": [100, 150, 200, 250, 300, 350, 400], "Ni in a cycle": [0, 0.019, 0, 0, 0, 0], "Al in a cycle": [0, 0.0063, 0.034, 0.099, 0.25], "atoms from Al(C2H5)3 alone, in one dose after a long exposure of the clean face": [0, 0, 0, 0.024, 0.61, 2.4], "still_changing_in_the_last_cycle": "200, 275 and 500 to 525 °C", "earlier_cycles_that_did_grow_where_the_last_doesn't,_if_ten_or_more": {"150 °C": 14}, "where_the_layer_swings_from_cycle_to_cycle_so_that_the_last_ones'_mean_is_given": "650 °C", "C left in broken ligands by its first dose": [0, 5.5, 4.1], "at_150_°C_where_the_cycles_give_no_growth": {"most_limiting_step": "C2H2* → C2H2(g), in the dose and purge of Al(C2H5)3. Its barrier on the bare face is 2.15 eV. Made ten times faster both ways, it raises the growth a few cycles later from 0.0045 to 1.6, the most of 36 tried that pile up no residue. Over the last 20 of 200 more cycles the mean growth is 1.6 with that haste, and 0.0045 without."}}, "r²SCAN+rVV10": {"°C": [100, 150, 200, 250, 300, 350, 400], "Ni in a cycle": [0.0051, 0, 0, 0, 0, 0, 0], "Al in a cycle": [0, 0, 0, 0.059, 0.012], "Ni from the precursor alone, with no sink for its carbon": [0, 0, 0], "atoms from Al(C2H5)3 alone, in one dose after a long exposure of the clean face": [0, 0, 0, 0.023, 0.012, 0.03], "still_changing_in_the_last_cycle": "250 to 300 and 375 °C", "C left in broken ligands by its first dose": [0.0052, 9.4]}, "optB88-vdW": {"°C": [100, 150, 200, 250, 300, 350, 400], "Ni in a cycle": [0.38, 0, 0, 0, 0], "Al in a cycle": [0, 0, 0, 0.078], "atoms from Al(C2H5)3 alone, in one dose after a long exposure of the clean face": [0, 0, 0.0062, 0.019, 0], "still_changing_in_the_last_cycle": "275, 350 and 400 °C", "C left in broken ligands by its first dose": [0, 0.87, 5.7, 3.6], "at_75_°C_where_the_cycles_give_no_growth": {"most_limiting_step": "C2H2* → C2H2(g), in the dose and purge of Al(C2H5)3. Its barrier on the bare face is 2.06 eV. Made ten times faster both ways, it raises the growth a few cycles later from 0.067 to 0.13, the most of 20 tried that pile up no residue. Over the last 20 of 200 more cycles the mean growth is 0.13 with that haste, and 0.067 without."}}, "RPBE": {"°C": [100, 150, 200, 250, 300, 350, 400], "Ni in a cycle": [0, 0, 0, 0, 0, 0, 0], "Al in a cycle": [0, 0, 0, 0, 0, 0, 0.0089], "Ni from the precursor alone, with no sink for its carbon": [0, 0, 0, 0, 0, 0, 0], "Ni from the precursor alone, if its residues can form solids, and its carbon graphite, with no barrier": [0, 0, 0, 0, 0, 0, 0], "still_changing_in_the_last_cycle": "500 to 625 °C", "C left in broken ligands by its first dose": [0, 0, 0, 0, 0, 0, 0], "at_400_°C_where_the_cycles_give_no_growth": {"most_limiting_step": "None was found within a few cycles, but making CHC* + H* → C2H2* ten times faster both ways helps later. Over the last 20 of 200 more cycles the mean growth is 1.8e-05 with that haste, and 3.5e-07 without. No other step was followed so long."}}}, "one_simulated_cycle": {"about": "Cycle 100 of rev-vdW-DF2's simulation at 175 °C, on each nm². Only the largest amounts are given.", "doses": [{"dose": "Ni(dmap)2", "gases_given_off_less_taken_up": {"Ni(dmap)2(g)": -1.3, "Al(C2H5)2(dmap)(g)": 0.86, "Hdmap(g)": 0.12, "H2(g)": 0.028, "Al(C2H5)3(g)": 0.013}, "left_after_its_purge": {"C2*": 3.5, "Al(C2H5)*": 1.4, "O*": 1.3, "Al(dmap)*": 0.87, "Al(C2H5)(dmap)*": 0.69, "Ni*": 0.41}, "change_in_solids": {"Ni(s)": 1.2}}, {"dose": "Al(C2H5)3", "gases_given_off_less_taken_up": {"Al(C2H5)3(g)": -2.5, "C2H4(g)": 1.8, "H2(g)": 1.7, "Al(C2H5)2(dmap)(g)": 1.6, "C2H2(g)": 0.62, "C2H6(g)": 0.064}, "left_after_its_purge": {"Al(C2H5)*": 3.8, "C2*": 3.4, "O*": 1.3, "Ni*": 0.41, "CHC*": 0.1, "C2H2*": 0.079}, "change_in_solids": {"Ni(s)": -0.058}}]}, "simulated_window_up_to_400_°C": {"rev-vdW-DF2": "none", "r²SCAN+rVV10": "none", "optB88-vdW": "none", "RPBE": "none", "agreement": "No functional has one.", "rev-vdW-DF2, if every adsorbate crowds every other": "none", "self-limited growth, without the window's other conditions": {"rev-vdW-DF2": "none", "r²SCAN+rVV10": "none", "optB88-vdW": "100 °C", "RPBE": "none"}}}